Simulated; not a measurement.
{"formula": "MgMoO4", "space_group": "P2/c", "property": "point defect", "of": {"defect": "Li on Mg's site"}, "method": {"name": "HSE06 supercell at one k-point, with the atoms held where r²SCAN left them after a search in PBEsol, and corrected for its size", "program": "VASP 6.6.1, with our DFT code for the band gap and the permittivities, and pydefect 0.10.1 for the correction", "known_error": "Only two deep acceptors' levels were checked, which were 0.06 and 0.13 eV deeper than measured; it binds localised holes less deeply than our study in r²SCAN, by up to 2 eV in the widest gaps."}, "notes": ["Charges from +1 to −1 were calculated, in a supercell of 96 atoms whose images lie 11.0 Å apart. There, at one mean-value k-point, away from Γ, VASP relaxed nine defect structures with PBEsol, and then, with r²SCAN, the best at each charge that the defect held. A relaxation stops, often at its first step in the second functional, once it is predicted to gain under 4 meV more in the first or 8 meV in the second, and that gain is counted. One that runs out of steps may have up to 50 meV left. The size correction (after Kumagai and Oba) uses a static permittivity of 11.3 to 19.8 by axis.", "This Li has no valence electron left to give once the defect's charge is −1, so at +1 the further holes are on the host's atoms. Only the nearest neighbours are listed, so longer bonds may be left out.", "The remaining notes are on the crystal's structure and ground state.", "The gap in r²SCAN is typically 20 to 30% too narrow, by our tests."], "caution": "Some of these results are doubtful; see the notes after them.", "structure": {"cell": {"a": 4.691, "b": 5.701, "c": 4.884, "beta": 89.98}, "sites": [["Mg", "2e", 0, 0.177, 0.25], ["Mo", "2f", 0.5, 0.6895, 0.25], ["O", "4g", 0.2438, 0.1217, 0.5975], ["O", "4g", 0.2836, 0.3931, 0.0591]], "relaxed_in": "r²SCAN", "starting_structure": "a calculated one from the Materials Cloud three-dimensional crystals database, as copied in the data set Massive Atomic Diversity"}, "values": {"host_band_gap_eV": 3.95, "stable_charges": [1, 0, -1], "transition_levels": [{"charges": "+1/0", "above_valence_band_eV": 0.73, "below_conduction_band_eV": 3.22}, {"charges": "0/-1", "above_valence_band_eV": 0.91, "below_conduction_band_eV": 3.04}]}, "ground_state": {"method": "r²SCAN", "program": "our DFT code", "energy_above_hull_meV_per_atom": 6, "magnetic_order": "none"}, "notes_on_the_results": {"notes": ["VASP then ran HSE06 on three of the defect's structures and on the perfect cell, with the atoms held. Those are the states that were stable in r²SCAN or might become so, and the hybrid hasn't tested any other charge. The valence-band top is the perfect cell's highest level, moved by r²SCAN's step from its k-point to the true top, and the gap of 3.9 eV is HSE06's by our DFT code.", "As the Fermi level rises through the gap, the defect's charge goes from +1 to 0, then −1. (+1/0) lies 0.73 eV above the valence-band top and 3.22 eV below the conduction-band bottom. (0/−1) lies 0.91 eV above the valence-band top and 3.04 eV below the conduction-band bottom.", "Counting from the valence-band top, the study from r²SCAN's energies, in the same gap, has (+1/0) unsettled at 0.41 eV; (0/−1) at 0.96 eV. That study's energy at a charge of 0 isn't plain r²SCAN's, whose self-interaction tends to spread a carrier. The trapped hole's energy is taken from its orbital, as calculated in the same structure without that carrier.", "At a charge of −1, it has 6 O at 2.04 to 2.27 Å, where Mg had 6 O at 2.04 to 2.18 Å. At a charge of 0, with one unpaired electron and 71% of the atoms' spin on one O, it has 5 O at 1.96 to 2.33 Å, where Mg had 6 O at 2.04 to 2.18 Å (of which 1 O is now 2.54 Å away). At a charge of +1, it has 5 O at 1.99 to 2.23 Å, where Mg had 6 O at 2.04 to 2.18 Å (of which 1 O is now 2.80 Å away), and lies 0.3 Å off the site, and two O have formed a bond of 1.55 Å.", "At a charge of +1, HSE06 leaves a force of 0.7 eV/Å, net of any in the perfect cell, on an atom, so that state might gain up to some tenths of an eV by relaxing. With self-interaction taken out, the study in r²SCAN traps a hole 0.96 eV from the valence-band top, at a charge of 0. Methods can differ by half an eV or more on such a carrier, even on one structure.", "The charge 0 is stable by only 0.09 eV, which is within this method's error, so it may not be stable at all. In the study in r²SCAN, the last hole at a charge of +1 is bound hardly more deeply, if at all, than one that traps itself in the perfect crystal, which gains 0.63 eV with its self-interaction avoided. So it may belong or pass to the host, and that charge may not be stable. In such a compound of Mo, HSE06's gap may be too wide as well as too narrow, and the levels' depths err with it.", "The remaining notes are on the crystal's structure and ground state.", "The crystal lies 6 meV per atom above another structure of this formula, a measured one (COD 2300504) in space group C2/m."]}, "run_times": {"this_property": ["Our DFT code, r²SCAN single point (12 atoms, 72 k-points): 7 s on 4 vCPUs (AMD EPYC).", "Our DFT code, HSE06 single point with band energies (12 atoms, 72 k-points, bands at 5 k-points): 58 s on 16 vCPUs (AMD EPYC).", "Our DFT code, r²SCAN single point with band energies (12 atoms, 160 k-points, bands at 4 k-points): 10 s on 4 vCPUs (AMD EPYC).", "Our DFT code, r²SCAN DFPT Γ-point phonons, permittivity and Born charges with their ground state (12 atoms, 108 k-points, further k-points of its own for the field's response): 21 s on 16 vCPUs (Intel Xeon).", "pydefect, finite-size charge corrections, 18 runs: 2 to 4 s each on 4 vCPUs, summing to 52 s.", "Its runs, timed or not, include those on the perfect crystal, and the semilocal search for the defect's structures."]}}